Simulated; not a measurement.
{"formula": "ZrO2", "space_group": "P2_1/c", "property": "point defect", "of": {"defect": "interstitial Mg"}, "method": {"name": "HSE06 supercell at one k-point, with the atoms relaxed from where r²SCAN left them after a search in PBEsol, and corrected for its size, with r²SCAN's changes of energy in a larger supercell of 144 atoms", "program": "VASP 6.6.1, with our DFT code for the band gap and the permittivities, and pydefect 0.10.1 for the correction", "known_error": "This sort of defect wasn't checked systematically, but donors' levels deeper than 0.1 eV were 0.3 eV from measured ones on average, and anion vacancies' 0.5 eV; those tests had no larger supercell and no relaxation in the hybrid. This method failed a later check on impurities of many sorts, though it would have passed without the cases in Ge. It missed 11 of 52 measured levels, and we allowed at most a fifth. With each missed one put at a band edge, it was off by 17% of the gap on average, and a guess of mid-gap by 24%. That leaves out 54 more, which it hadn't settled or hadn't been run for. Of the 33 in hosts other than Ge it missed 2, and was off by 9%, against that guess's 24%."}, "notes": ["Charges from +2 to 0 were calculated, in a supercell of 72 atoms whose images lie 9.6 Å apart. There, at one mean-value k-point, away from Γ, VASP relaxed 18 defect structures with PBEsol, and then, with r²SCAN, the best at each charge that the defect held. A relaxation stops, often at its first step in the second functional, once it is predicted to gain under 4 meV more in the first or 8 meV in the second, and that gain is counted. One that runs out of steps may have up to 50 meV left. The size correction (after Kumagai and Oba) uses a static permittivity of 17 to 23 by axis.", "Only its likeliest places were calculated, so a lower one may have been missed. Only the nearest neighbours are listed, so longer bonds may be left out.", "The remaining notes are on the crystal's structure and ground state.", "The gap in r²SCAN is typically 20 to 30% too narrow, by our tests."], "caution": "Some of these results are doubtful; see the notes after them.", "structure": {"cell": {"a": 5.154, "b": 5.225, "c": 5.332, "beta": 99.41}, "sites": [["Zr", "4e", 0.2239, 0.0422, 0.2903], ["O", "4e", 0.0503, 0.7427, 0.5222], ["O", "4e", 0.4313, 0.1674, 0.6551]], "relaxed_in": "r²SCAN", "starting_structure": "a measured one from the Crystallography Open Database"}, "values": {"host_band_gap_eV": 5.26, "stable_charges": [2, 1, 0], "further_charges_may_be_stable": true, "transition_levels": [{"charges": "+2/+1", "above_valence_band_eV": 4.72, "below_conduction_band_eV": 0.53}, {"charges": "+1/0", "above_valence_band_eV": 5.04, "below_conduction_band_eV": 0.21}], "capture_of_a_carrier": {"charge_before": 1, "captures": "hole", "zero_phonon_line_eV": 4.72, "relaxation_energy_eV": 0.91, "mean_phonon_energy_meV": 69, "huang_rhys_factor": 13.1, "classical_barrier_to_nonradiative_capture_eV": 4.01, "emission_peak_if_radiative_eV": 3.82, "emission_width_at_300_K_eV": 0.63}}, "ground_state": {"method": "r²SCAN", "program": "our DFT code", "energy_above_hull_meV_per_atom": 0, "magnetic_order": "none"}, "notes_on_the_results": {"notes": ["VASP then relaxed the perfect cell and four of the defect's structures in HSE06, on the same lattice. The perfect cell's atoms moved by up to 0.01 Å, which gained 0.03 eV, and the defect's structures were given the same moves beforehand. The valence-band top is the perfect cell's highest level, moved by r²SCAN's step from its k-point to the true top. The gap of 5.26 eV is HSE06's by our DFT code on r²SCAN's structure, plus the 0.05 eV by which relaxing widened it at the cell's k-point.", "With r²SCAN, VASP also relaxed the states that are stable or nearly so in a larger supercell, of 144 atoms whose images lie 12.5 Å apart, and corrected them likewise. That changed their energies by −0.05 eV at +2, +0.02 eV at +1 and −0.09 eV at 0. HSE06 wasn't run in that cell, and its energies at those charges are given the same changes.", "As the Fermi level rises through the gap, the defect's charge goes from +2 to +1, then 0. (+2/+1) lies 4.72 eV above the valence-band top and 0.53 eV below the conduction-band bottom. (+1/0) lies 5.04 eV above the valence-band top and 0.21 eV below the conduction-band bottom. No negative state was found to be stable in the gap.", "Counting from the valence-band top, the study from r²SCAN's energies, in HSE06's gap of 5.21 eV on r²SCAN's structure, has (+2/+1) at 4.38 eV; (+1/0) unsettled at 5.16 eV. That study's energy at a charge of +1 isn't plain r²SCAN's, whose self-interaction tends to spread a carrier. The trapped electron's energy is taken from its orbital, as calculated in the same structure without that carrier.", "At a charge of +2, it has 5 O at 1.90 to 2.10 Å. At a charge of +1, with one unpaired electron and 63% of the atoms' spin on one Zr, it has 5 O at 1.92 to 2.12 Å. At a charge of 0, it has 4 O at 1.88 to 2.26 Å.", "The defect's own relaxation in HSE06 gained 0.01 eV at +2, 0.01 eV at +1 and 0.01 eV at 0. With self-interaction taken out, the study in r²SCAN traps an electron 0.82 eV from the conduction-band bottom, at a charge of +1. Methods can differ by half an eV or more on such a carrier, even on one structure.", "At a charge of +1 the defect can capture a hole from the valence-band top, which frees 4.72 eV. The atoms then move, by 1.6 amu^½ Å in mass-weighted distance, and give 0.91 eV to phonons, so the emission peaks at 3.82 eV. Of that relaxation, 0.32 eV is the correction for the cell's size, mostly for the ions' polarisation beyond it. The motion and its forces are only those within the cell. By the forces that set off that motion, the phonons' mean energy is 69 meV, and so the Huang–Rhys factor is 13. That makes the band 0.59 eV wide at half its height in the cold, and 0.63 eV at 300 K. The two states' parabolas cross 4.0 eV up, which is the classical barrier to capture without light. Any error in HSE06's gap passes into these energies. Stiff modes rule the phonons' mean energy, so the Huang–Rhys factor is a lower bound. In our one test, HSE06 put the emission of C in GaN 0.6 eV too low.", "No run was made at a negative charge, since the search stops where PBEsol shows no level of the defect's own for more electrons, so such a state isn't ruled out.", "In r²SCAN another spin lay about as low at a charge of 0. The hybrid wasn't run with that spin, so such a charge may be more stable than it seems here.", "HSE06 often makes so wide a gap too narrow, by a few tenths of an eV or, in the widest, by over 2 eV, so levels may lie further from one edge or both than is given, and one just inside the true gap may be missed.", "The functionals r²SCAN and HSE06 agree that this defect can turn positive (a donor level), and that it is stable at a charge of +2, +1 and 0. A level counts here however deep it is, and needn't dope the crystal. Further charges may be stable in each. The one level that can be compared is (+2/+1): r²SCAN and HSE06 put it 84% and 90% of the way up their gaps, and differ by 6% of the gap. Levels that aren't settled in r²SCAN are left out of this comparison, and the functionals may differ more on those. These results aren't independent: the hybrid starts from r²SCAN's structures and spins and tries no other charge, and r²SCAN takes HSE06's band edges. The defect wasn't calculated in DD-RSH-CAM.", "Across a series of dopants between the atoms in this crystal, r²SCAN, HSE06 and DD-RSH-CAM mostly agree on the trend of the levels that all three give as values. Among 5 dopants, 18 pairs of those levels have the same charges and lie at least 5% of the gap apart in some functional, and all three put 17 of these pairs in the same order. That leaves out any level that one of them doesn't settle, on which they may agree less. On whether a dopant can turn positive, negative, both or neither anywhere in the gap, they agree for 6 of the 6 whose stable charges all three give."]}, "run_times": {"this_property": ["Our DFT code, r²SCAN single point (12 atoms, 72 k-points): 8 s on 4 vCPUs (AMD EPYC).", "Our DFT code, HSE06 single point with band energies (12 atoms, 40 k-points, bands at 5 k-points): 29 s on 16 vCPUs (AMD EPYC).", "Our DFT code, r²SCAN single point with band energies (12 atoms, 126 k-points, bands at 4 k-points): 7 s on 4 vCPUs (AMD EPYC).", "Our DFT code, r²SCAN DFPT Γ-point phonons, permittivity and Born charges with their ground state (12 atoms, 72 k-points, further k-points of its own for the field's response): 28 s on 16 vCPUs (Intel Xeon).", "pydefect, finite-size charge corrections, 28 runs: 2 to 6 s each on 4 vCPUs (AMD EPYC), summing to 92 s.", "Its runs, timed or not, include those on the perfect crystal, and the semilocal search for the defect's structures."]}}